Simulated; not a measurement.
{"formula": "La6Ge2Bi3Te", "space_group": "C2/m", "property": "plasma frequency and Fermi velocity", "method": {"name": "r²SCAN+rVV10", "program": "The DFT code and BoltzTraP2 26.3.1", "known_error": "In our tests on 28 metals, its plasma frequencies missed the measured ones by 13% in the median and were mostly too high, most of all in the magnets Fe and FeSn, at 1.7 and 2.6 times the measured."}, "notes": ["BoltzTraP2 interpolated the bands from 1102 irreducible k-points. The sums over the Fermi surface are at 300 K, without spin–orbit coupling. The plasma frequency is Drude's, unscreened. All electrons are taken to have one mean free path λ, which isn't calculated. Correlations that make electrons heavier are left out."], "values": {"plasma_frequency_eV": 2.36, "rms_fermi_velocity_1e5_m_per_s": 3.82, "resistivity_times_mean_free_path_1e-16_ohm_m2": 36.2, "lowest_plasma_frequency_eV": 1.91, "highest_plasma_frequency_eV": 2.56, "resistivity_times_mean_free_path_along_best_axis_1e-16_ohm_m2": 31.8, "resistivity_times_mean_free_path_along_worst_axis_1e-16_ohm_m2": 49.2}, "structure": {"cell": {"a": 19.984, "b": 4.561, "c": 9.188, "beta": 103.4}, "sites": [["La", "4i", 0.1688, 0, 0.5992], ["La", "4i", 0.1713, 0, 0.0739], ["La", "4i", 0.4922, 0, 0.2434], ["Ge", "4i", 0.3335, 0, 0.1677], ["Bi", "2a", 0, 0, 0], ["Bi", "4i", 0.3375, 0, 0.6663], ["Te", "2c", 0, 0, 0.5]], "relaxed_in": "r²SCAN+rVV10", "starting_structure": "a calculated one from the Alexandria database"}, "ground_state": {"method": "r²SCAN+rVV10", "program": "dft", "energy_above_hull_meV_per_atom": 58, "magnetic_order": "none"}, "notes_on_the_results": {"notes": ["The plasma frequency is 1.91 eV at 3° from the normal to the bc plane and 2.56 across that direction, with a root mean square of 2.36. On their own k-mesh, these sums have 0.50 states per eV and atom at the Fermi level.", "The resistivity times λ is 31.8 × 10⁻¹⁶ Ω m² along b, 32.1 at 5° from c and 49.2 at 5° from the normal to the bc plane, with a harmonic mean of 36.2.", "The remaining notes are on the crystal's structure and ground state.", "Spin–orbit coupling takes the ground state's density of states at the Fermi level from 0.49 to 0.38 per eV per atom."]}, "run_times": {"this_property": ["r²SCAN+rVV10 single point with band energies, 7 runs (12 atoms, 135 k-points): from 15 s (bands at 58 k-points) to 63 s (bands at 144 k-points) on 16 vCPUs, summing to 4.6 min.", "BoltzTraP2, band interpolation and Boltzmann transport, 4 runs (12 atoms, 6 bands): from 3 s (58 irreducible k-points) to 6 s (1,102 irreducible k-points) on 4 vCPUs (Intel Xeon), summing to 16 s.", "Together these used 74 vCPU-minutes."]}}